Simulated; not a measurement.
{"formula": "WO3", "space_group": "P-1", "property": "point defect", "of": {"defect": "O vacancy", "site": ["O", "2i", 0.2154, 0.0342, 1.0052]}, "method": {"name": "r²SCAN supercell at one k-point, searched from several starting structures in PBEsol, corrected for its size, and set against HSE06's band edges", "program": "VASP 6.6.1, with our DFT code for the band edges and the permittivity, and pydefect 0.10.1 for the correction", "known_error": "Seven anion vacancies' levels were 0.6 eV from measured ones on average; formation energies were 0.5 eV off for Schottky and Frenkel pairs, nearly all in halides, and a like calculation of neutral oxygen vacancies was 0.8 eV off."}, "notes": ["In such a compound of W, HSE06's gap may be too wide as well as too narrow, and the levels' depths err with it. The edges' error also passes into the formation energies of charged states, and of those with a shallow or localised carrier.", "The remaining notes are on the crystal's structure and ground state.", "The gap in r²SCAN is typically 20 to 30% too narrow, by our tests."], "caution": "Some of these results are doubtful; see the notes after them.", "structure": {"cell": {"a": 7.361, "b": 7.525, "c": 7.734, "alpha": 89.02, "beta": 89.31, "gamma": 89.33}, "sites": [["W", "2i", 0.2429, 0.022, 0.284], ["W", "2i", 0.2488, 0.5244, 0.2167], ["W", "2i", 0.2514, 0.5292, 0.7192], ["W", "2i", 0.257, 0.0267, 0.7815], ["O", "2i", -0.0001, 0.9667, 0.2828], ["O", "2i", 0.0019, 0.4663, 0.7805], ["O", "2i", 0.2178, 0.5351, 0.4947], ["O", "2i", 0.2154, 0.0342, 1.0052], ["O", "2i", 0.2169, 0.2586, 0.276], ["O", "2i", 0.214, 0.7588, 0.7693], ["O", "2i", 0.2855, 0.7589, 0.2246], ["O", "2i", 0.2835, 0.2585, 0.731], ["O", "2i", 0.2823, 0.488, 0.9947], ["O", "2i", 0.2843, 0.9871, 0.5054], ["O", "2i", 0.4979, 0.4655, 0.282], ["O", "2i", 0.4996, 0.0331, 0.2153]], "relaxed_in": "r²SCAN", "starting_structure": "a measured one from the Crystallography Open Database"}, "values": {"host_band_gap_eV": 2.97, "stable_charges": [2, 1, 0], "further_charges_may_be_stable": true, "transition_levels": [{"charges": "+2/+1", "above_valence_band_eV": 2.93, "below_conduction_band_eV": 0.04, "kind": "shallow donor"}, {"charges": "+1/0", "above_valence_band_eV": 2.96, "below_conduction_band_eV": 0.01, "kind": "shallow donor"}], "formation_energy_with_fermi_level_at_valence_band_top_eV": {"+2": -4.11, "+1": -1.17, "0": 1.79}, "formation_energy_with_fermi_level_in_mid_gap_eV": -1.13, "growth_for_these_energies": {"favours_the_defect": "most", "chemical_potentials_from_elements_at_0_K_eV": {"O": -2.3}, "in_equilibrium_with": ["solid W₉O₂₆ (structure by analogy)"]}, "opposite_growth": {"chemical_potentials_from_elements_at_0_K_eV": {"O": -1.1}, "in_equilibrium_with": ["O₂ gas at 1000 K and 1 bar"], "adds_to_formation_energy_eV": 1.2}}, "ground_state": {"method": "r²SCAN", "program": "our DFT code", "energy_above_hull_meV_per_atom": 0, "magnetic_order": "none"}, "notes_on_the_results": {"notes": ["Charges from +2 to 0 were calculated, in a supercell of 64 atoms whose images lie 10.5 Å apart. There, at one mean-value k-point, away from Γ, VASP relaxed eight defect structures with PBEsol, and then, with r²SCAN, the best at each charge that the defect held. A relaxation stops, often at its first step in the second functional, once it is predicted to gain under 4 meV more in the first or 8 meV in the second, and that gain is counted. One that runs out of steps may have up to 50 meV left. The size correction (after Kumagai and Oba) uses a static permittivity of 11 to 79 by axis. Of three sites it is on the one that is lowest at a charge of +2, by 0.35 and 0.90 eV in PBEsol. Its other charges were started only there, and on another site its levels may differ. Of the twelve sites that O has, only three were calculated.", "Aligned by the mean electrostatic potential, HSE06's valence-band top lies 0.68 eV below r²SCAN's, and its conduction-band bottom 0.29 eV above r²SCAN's, whose gap is 2.00 eV with the supercell's settings. These values leave out spin–orbit coupling, which narrows the ground state's gap by 0.05 eV. Unless it is said below, a deep level stays put while those edges move, so its depth changes by that edge's shift.", "The level (+2/+1) is shallow: no deeper state of its electron was found by a search that began in PBEsol, and a hydrogen-like model with a calculated band mass of 0.52 free-electron masses binds it by roughly 0.037 eV. The level (+1/0) is shallow: no deeper state of its electron was found by a search that began in PBEsol, and a hydrogen-like model with a calculated band mass of 0.52 free-electron masses binds it by under 0.01 eV.", "At a charge of +2, its nearest W (at first 1.76 Å away) moves about 0.6 Å outwards.", "No run was made at a negative charge, since the search stops where PBEsol shows no level of the defect's own for more electrons, so such a state isn't ruled out.", "O₂ is taken as no richer than at 1000 K and 1 bar, and all else is at 0 K. With the Fermi level less than 2.05 eV above the valence-band top its energy is below zero, so it would form until it had pushed the Fermi level back."]}, "run_times": {"this_property": ["Our DFT code, r²SCAN single point (32 atoms, 3×3×3 k-mesh): 17 s on 4 vCPUs (Intel Xeon 6975P-C).", "Our DFT code, HSE06 single point (32 atoms, 3×3×3 k-mesh): 2.1 min on 32 vCPUs (AMD EPYC).", "Our DFT code, r²SCAN single point with band energies (32 atoms, 48 k-points, bands at 4 k-points): 31 s on 16 vCPUs (Intel Xeon).", "Our DFT code, r²SCAN DFPT Γ-point phonons, permittivity and Born charges with their ground state (32 atoms, 36 k-points, further k-points of its own for the field's response): 4.0 min on 16 vCPUs (AMD EPYC).", "pydefect, finite-size charge corrections, 8 runs: 2 to 3 s each on 4 vCPUs (AMD EPYC), summing to 19 s.", "Its runs, timed or not, include those on the perfect crystal, and any on an element, but not those behind its hull of competing phases."]}}